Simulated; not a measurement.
{"formula": "Ag2CdSiSe2S2", "space_group": "Fmm2", "property": "spontaneous polarisation and its reversal", "method": {"name": "r²SCAN, with a search for a non-polar structure from which the Berry phase could be followed, at 0 K", "program": "The DFT code, with our own scripts for that search", "known_error": "The error of these figures isn't known, since our tests against measurement counted no such run."}, "notes": ["Of four far references that were found, DFT was given only the one that a learned potential, PET-OMat, chose after relaxing each itself. No value here is the potential's.", "References were sought only in the crystal's primitive cell. An antipolar order that needs a larger cell wasn't tried, and could lie far lower, even below the crystal.", "The search can miss a real ferroelectric, as in our tests it did NaNO₂, which reverses by turning its groups.", "The remaining notes are on the crystal's structure and ground state.", "r²SCAN puts Cu's and Ag's filled d levels too high, so such a compound's gap is typically 0.6 to 1.1 eV too narrow, and can close."], "caution": "Some of these results are doubtful; see the notes after them.", "structure": {"cell": {"a": 7.944, "b": 8.165, "c": 11.811}, "sites": [["Ag", "8b", 0.25, 0.25, 0], ["Cd", "4a", 0, 0, 0.2357], ["Si", "4a", 0, 0, 0.7329], ["Se", "8c", 0, 0.2212, 0.8516], ["S", "8d", 0.2168, 0, 0.6246]], "relaxed_in": "r²SCAN", "starting_structure": "a calculated one from the Open Quantum Materials Database"}, "values": {"spontaneous_polarisation_μC_per_cm2": null, "switching_barrier_upper_bound_meV_per_atom": null, "polar_well_depth_upper_bound_meV_per_atom": null, "ideal_switching_field_upper_bound_MV_per_cm": null}, "ground_state": {"method": "r²SCAN", "program": "dft", "energy_above_hull_meV_per_atom": 38, "magnetic_order": "none"}, "notes_on_the_results": {"notes": ["This run failed a check, so its figures are only in these notes, as calculated, and aren't given as values. The non-polar structure that was found is so distant that, without a firm path to it, it says little of the polar well.", "No polarisation or barrier is given. The reference is a non-polar structure halfway to the reversed crystal, but it has no gap, or one under 0.15 eV, in r²SCAN (whose gaps are usually too narrow). Each atom is taken straight to a nearby place of its kind in the reversed copy, so routes on which a group turns far, and most on which layers slide, aren't tried.", "Relaxed with its symmetry held, the reference has space group C2/m, and came out 430 meV per atom above the crystal.", "With its own axes and origin, it has a = 7.571 Å, b = 7.707 Å, c = 6.876 Å and beta = 110.47°, with Ag at 4e (0.25, 0.25, 0), Cd at 2c (0, 0, 0.5), Si at 2d (0, 0.5, 0.5), Se at 4f (0.25, 0.25, 0.5) and S at 4i (0.4195, 0, 0.1623).", "The reference lies so high that it says little of how firmly the crystal is polar, and no depth is given for the polar well.", "The search found only far references, which take a large shear, or a shift of over 1.2 Å for some atom or 0.56 Å as a root mean square. A real crystal may well not switch by so long a route."]}, "run_times": {"this_property": ["The learned potential PET-OMat, screening of polarisation-switching paths (8 atoms, 4 paths): 23 s on 4 vCPUs (AMD EPYC).", "r²SCAN relaxation, 2 runs (8 atoms): 14 s (245 k-points, 5 steps) and 22 s (100 k-points, 15 steps) on 16 vCPUs (Intel Xeon).", "r²SCAN single point (8 atoms, 486 k-points): 14 s on 16 vCPUs (Intel Xeon).", "Together these used 15 vCPU-minutes."]}}